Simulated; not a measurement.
{"formula": "Ag2MgCrF7", "space_group": "Imma", "property": "band gap", "method": {"name": "HSE06, without phonons or spin–orbit coupling", "program": "dft", "known_error": "In our tests on 44 magnetic insulators of 3d metals, HSE06 missed the measured gap, mostly an edge of absorption, by 0.7 eV on average, and was usually too wide."}, "notes": ["Excitations within a partly filled d shell can absorb light far below this gap.", "Coordinates of k are in the reciprocal axes of the conventional cell.", "The remaining notes are on the crystal's structure and ground state.", "r²SCAN+U can choose the wrong magnetic order, or give one to a crystal that really has none."], "caution": "The crystal's structure or ground state is in some doubt; see the notes after the results.", "structure": {"cell": {"a": 7.281, "b": 10.237, "c": 7.663}, "sites": [["Ag", "4a", 0, 0, 0], ["Ag", "4c", 0.25, 0.25, 0.25], ["Mg", "4d", 0.25, 0.25, 0.75], ["Cr", "4b", 0, 0, 0.5], ["F", "4e", 0, 0.25, 0.8421], ["F", "8h", 0, 0.0929, 0.2818], ["F", "16j", 0.1912, 0.1148, 0.573]], "relaxed_in": "r²SCAN+U (U = 1 eV on Cr)", "starting_structure": "a guess, made by putting other elements into another crystal's structure, and relaxing or resizing it with learned potentials"}, "values": {"band_gap_eV": 3.96, "gap_type": "direct", "valence_top_at": "Γ", "conduction_bottom_at": "Γ", "least_direct_gap_eV": 3.96, "sizes_of_the_largest_moments_within_atomic_spheres_μB": {"Cr": 2.43}}, "ground_state": {"method": "r²SCAN+U", "program": "dft", "energy_above_hull_meV_per_atom": 0, "band_gap_eV": 2.37, "magnetic_order": "antiferromagnetic", "kind_of_order_is_decided_in_this_method": false}, "notes_on_the_results": {"notes": ["The valence bands are as high at a point near k = (0.33, 0, 0), to within 0.01 eV.", "The remaining notes are on the crystal's structure and ground state.", "The magnetic order is undecided, since the lowest states are too close to rank with confidence.", "The gap depends on the order: in r²SCAN+U and on the same k-points, another state, with a net moment of 3.0 μB per formula unit, has a gap that is 0.17 eV narrower."]}, "run_times": {"this_property": ["HSE06 single point with band energies (22 atoms, 3×3×3 k-mesh, bands at 6 k-points, spin-polarised): 51 s on 16 vCPUs (AMD EPYC)."]}}